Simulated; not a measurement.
{"formula": "ScSe", "space_group": "Cmcm", "property": "band gap", "method": {"name": "HSE06, without phonons or spin–orbit coupling", "program": "dft", "known_error": "In our tests HSE06 closed several narrow gaps, of up to 0.3 eV, and an optical one of 0.75 eV. A zero can also be false where the real crystal has a lower symmetry."}, "notes": ["The calculation keeps the crystal's symmetry, so it could miss a gap that needs orbitals or charges to order, or atoms to pair."], "caution": "The crystal's structure or ground state is in some doubt; see the notes after the results.", "values": {"band_gap_eV": 0.0}, "structure": {"cell": {"a": 3.702, "b": 13.07, "c": 3.707}, "sites": [["Sc", "4c", 0, 0.1692, 0.25], ["Se", "4c", 0, 0.3773, 0.25]], "relaxed_in": "r²SCAN+rVV10", "starting_structure": "a calculated one from the Alexandria database"}, "ground_state": {"method": "r²SCAN+rVV10", "program": "dft", "energy_above_hull_meV_per_atom": 140, "band_gap_eV": 0.0, "magnetic_order": "none"}, "notes_on_the_results": {"notes": ["The remaining notes are on the crystal's structure and ground state.", "The crystal lies 140 meV per atom above another structure of this formula, one built by analogy with a form of ScTe, in space group P6_3/mmc.", "Another structure of this formula, a measured one (COD 1537916) in space group Fm-3m, lies 107 meV per atom below the crystal."]}, "run_times": {"this_property": ["HSE06 single point with band energies (4 atoms, 200 k-points, bands at 7 k-points): 18 s on 16 vCPUs (Intel Xeon)."]}}